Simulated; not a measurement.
{"formula": "Na2NiH5", "space_group": "P4/mmm", "property": "plasma frequency and Fermi velocity", "method": {"name": "r²SCAN", "program": "The DFT code and BoltzTraP2 26.3.1", "known_error": "In our tests on 28 metals, its plasma frequencies missed the measured ones by 13% in the median and were mostly too high, most of all in the magnets Fe and FeSn, at 1.7 and 2.6 times the measured."}, "notes": ["BoltzTraP2 interpolated the bands from 231 irreducible k-points. The sums over the Fermi surface are at 300 K, without spin–orbit coupling. The plasma frequency is Drude's, unscreened. All electrons are taken to have one mean free path λ, which isn't calculated. Correlations that make electrons heavier are left out."], "structure": {"cell": {"a": 4.977, "c": 3.332}, "sites": [["Na", "2e", 0, 0.5, 0.5], ["Ni", "1a", 0, 0, 0], ["H", "1b", 0, 0, 0.5], ["H", "4j", 0.2159, 0.2159, 0]], "relaxed_in": "r²SCAN", "starting_structure": "a calculated one, made by putting other elements into a structure from the Materials Project or the Crystallography Open Database and relaxing it with the learned potential PET-OMat"}, "values": {"plasma_frequency_eV": 3.74, "rms_fermi_velocity_1e5_m_per_s": 8.5, "resistivity_times_mean_free_path_1e-16_ohm_m2": 32.6, "lowest_plasma_frequency_eV": 1.94, "highest_plasma_frequency_eV": 5.86, "resistivity_times_mean_free_path_along_best_axis_1e-16_ohm_m2": 15.6, "resistivity_times_mean_free_path_along_worst_axis_1e-16_ohm_m2": 72.0}, "ground_state": {"method": "r²SCAN", "program": "dft", "energy_above_hull_meV_per_atom": 0, "magnetic_order": "none"}, "notes_on_the_results": {"notes": ["The plasma frequency is 1.94 eV in the ab plane and 5.86 along c, with a root mean square of 3.74. On their own k-mesh, these sums have 0.076 states per eV and atom at the Fermi level.", "The resistivity times λ is 72.0 × 10⁻¹⁶ Ω m² in the ab plane and 15.6 along c, with a harmonic mean of 32.6."]}, "run_times": {"this_property": ["r²SCAN single point with band energies, 2 runs (8 atoms, 512 k-points): 11 s (bands at 100 k-points) and 12 s (bands at 231 k-points) on 4 vCPUs (Intel Xeon).", "r²SCAN single point with band energies (8 atoms, 512 k-points, bands at 320 k-points): 7 s on 16 vCPUs (Intel Xeon).", "BoltzTraP2, band interpolation and Boltzmann transport, 2 runs (8 atoms, 2 bands): 8 s (231 irreducible k-points) and 9 s (100 irreducible k-points) on 4 vCPUs (Intel Xeon).", "Together these used 4.5 vCPU-minutes."]}}